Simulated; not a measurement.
{"formula": "Ag2SO4", "space_group": "Fddd", "property": "relaxed structure and ground state", "method": {"name": "r²SCAN", "program": "VASP 6.6.1", "in_general": "The crystal is relaxed with density functional theory in VASP, a plane-wave PAW code, using r²SCAN, a meta-GGA functional, with spin. DFT starts from a learned potential's guess (PET-MAD or PET-OMat) where that lies near the starting structure, and from the starting structure too where the guess goes far. A few collinear magnetic orders are tried wherever a moment survives, and the relaxation keeps the starting symmetry unless such an order lowers it. All this is at 0 K, for perfectly ordered crystals, without zero-point energy, spin–orbit coupling, a Hubbard U or long-range dispersion forces. VASP gives the energies, forces and stresses, and our own optimiser moves the atoms and the cell, with the stress corrected for the finite cutoff."}, "structure": {"origin_choice": 2, "cell": {"a": 5.563, "b": 10.963, "c": 12.529}, "sites": [["Ag", "16f", 0.125, 0.4257, 0.125], ["S", "8a", 0.125, 0.125, 0.125], ["O", "32h", 0.0268, 0.2956, 0.4435]], "relaxed_in": "r²SCAN", "starting_structure": "a measured one from the Crystallography Open Database", "before_relaxation": {"space_group": "Fddd", "origin_choice": 2, "cell": {"a": 5.796, "b": 10.224, "c": 12.667}, "sites": [["Ag", "16f", 0.125, 0.4437, 0.125], ["S", "8a", 0.125, 0.125, 0.125], ["O", "32h", 0.0192, 0.2888, 0.4429]]}}, "values": {"volume_Å3_per_atom": 13.65, "density_g_per_cm3": 5.42, "formation_energy_eV_per_atom": -0.986, "cohesive_energy_eV_per_atom": 3.83, "band_gap_eV": 1.7, "least_direct_gap_eV": 1.97, "magnetic_order": "none"}, "measured": ["Measured at an unlisted temperature: a = 5.796 Å, b = 10.224 Å and c = 12.667 Å (Brese et al., Journal of Solid State Chemistry, 1990; COD 1509700). The relaxed volume is 1.8% larger. In the measured cell, the relaxed fractional coordinates put every atom within 0.19 Å of its measured place."], "notes_on_the_results": {"notes": ["Relaxed Ag₂SO₄: space group Fddd, 14 atoms in the primitive cell, 13.65 Å³ per atom, 5.42 g/cm³", "Neighbours: Ag has 6 O (2 at 2.36, 2 at 2.49 and 2 at 2.71 Å) and 2 Ag at 3.00 Å. S has 4 O at 1.49 Å. O has 1 S at 1.49 Å and 3 Ag (1 at 2.36, 1 at 2.49 and 1 at 2.71 Å).", "Formation energy: −0.986 eV per atom, from fcc Ag (space group Fm-3m), orthorhombic S₈ (space group Fddd) and O₂ molecules.", "Cohesive energy: 3.83 eV per atom, from free atoms. The elements' own are Ag 2.87, S 2.93, O 2.81.", "Magnetism: no moments survive from a start with parallel spins.", "Band gap (r²SCAN): 1.70 eV, indirect, from a point near k = (0, 0, 0.83) to Γ. The least direct gap is 1.97 eV, at Γ. Here k is in the reciprocal axes of the conventional cell."]}, "run_times": {"this_calculation": ["VASP, r²SCAN single point, 2 runs (14 atoms): 4.8 min (32 k-points, spin-polarised, light settings) and 5.5 min (108 k-points) on 4 vCPUs (AMD EPYC).", "The learned potential PET-OMat, finite-difference Hessian to precondition DFT's relaxation, 2 runs (14 atoms): 13 s each on 4 vCPUs.", "VASP, r²SCAN relaxation, 2 runs (14 atoms, 32 k-points): 15 min (5 steps) and 26 min (9 steps) on 4 vCPUs (AMD EPYC).", "VASP, r²SCAN single point with band energies (14 atoms, 4×4×4 k-mesh, bands at 75 k-points): 2.8 min on 16 vCPUs (AMD EPYC).", "Together these used 4.2 vCPU-hours."]}}